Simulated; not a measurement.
{"formula": "HfPdAu2", "space_group": "Pmmn", "property": "plasma frequency and Fermi velocity", "method": {"name": "r²SCAN", "program": "The DFT code and BoltzTraP2 26.3.1", "known_error": "In our tests on 28 metals, its plasma frequencies missed the measured ones by 13% in the median and were mostly too high, most of all in the magnets Fe and FeSn, at 1.7 and 2.6 times the measured."}, "notes": ["BoltzTraP2 interpolated the bands from 1620 irreducible k-points. The sums over the Fermi surface are at 300 K, without spin–orbit coupling. The plasma frequency is Drude's, unscreened. All electrons are taken to have one mean free path λ, which isn't calculated. Correlations that make electrons heavier are left out."], "structure": {"origin_choice": 2, "cell": {"a": 4.803, "b": 5.705, "c": 5.027}, "sites": [["Hf", "2a", 0.25, 0.25, 0.1475], ["Pd", "2b", 0.25, 0.75, 0.1489], ["Au", "4e", 0.25, 0.5029, 0.6584]], "relaxed_in": "r²SCAN", "starting_structure": "a calculated one from the Open Quantum Materials Database"}, "values": {"plasma_frequency_eV": 4.41, "rms_fermi_velocity_1e5_m_per_s": 5.73, "resistivity_times_mean_free_path_1e-16_ohm_m2": 16.0, "lowest_plasma_frequency_eV": 3.5, "highest_plasma_frequency_eV": 5.17, "resistivity_times_mean_free_path_along_best_axis_1e-16_ohm_m2": 11.4, "resistivity_times_mean_free_path_along_worst_axis_1e-16_ohm_m2": 24.7}, "ground_state": {"method": "r²SCAN", "program": "dft", "energy_above_hull_meV_per_atom": 0, "magnetic_order": "none"}, "notes_on_the_results": {"notes": ["The plasma frequency is 5.17 eV along b, 4.39 along a and 3.50 along c, with a root mean square of 4.41. On their own k-mesh, these sums have 0.39 states per eV and atom at the Fermi level.", "The resistivity times λ is 11.4 × 10⁻¹⁶ Ω m² along b, 16.7 along a and 24.7 along c, with a harmonic mean of 16.0."]}, "run_times": {"this_property": ["r²SCAN single point with band energies (8 atoms, 300 k-points, bands at 100 k-points): 20 s on 4 vCPUs (AMD EPYC).", "r²SCAN single point with band energies, 7 runs (8 atoms, 300 k-points): from 9 s (bands at 250 k-points) to 27 s (bands at 320 k-points) on 16 vCPUs, summing to 1.9 min.", "BoltzTraP2, band interpolation and Boltzmann transport, 4 runs (8 atoms, 5 bands): from 5 s (100 irreducible k-points) to 15 s (1,620 irreducible k-points) on 4 vCPUs (AMD EPYC), summing to 32 s.", "Together these used 34 vCPU-minutes."]}}